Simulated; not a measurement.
{"formula": "PdP2O6", "space_group": "C2/c", "property": "point defect", "of": {"defect": "O vacancy", "site": ["O", "8f", 0.1053, 0.107, 0.4964]}, "method": {"name": "r²SCAN supercell at one k-point, searched from several starting structures in PBEsol, corrected for its size, and set against HSE06's band edges", "program": "VASP 6.6.1, with our DFT code for the band edges and the permittivity, and pydefect 0.10.1 for the correction", "known_error": "Seven anion vacancies' levels were 0.6 eV from measured ones on average; formation energies were 0.5 eV off for Schottky and Frenkel pairs, nearly all in halides, and a like calculation of neutral oxygen vacancies was 0.8 eV off."}, "notes": ["The remaining notes are on the crystal's structure and ground state.", "In our tests on compounds of Rh, Ir, Pd, Pt or Au with oxygen or a halogen, the gap in r²SCAN was typically 30 to 50% narrower than HSE06's, which may itself be too wide."], "caution": "Some of these results are doubtful; see the notes after them.", "values": {"stable_charges": null, "transition_levels": null, "formation_energy_with_fermi_level_at_valence_band_top_eV": null, "formation_energy_with_fermi_level_in_mid_gap_eV": null}, "structure": {"cell": {"a": 8.902, "b": 12.071, "c": 4.596, "beta": 96.81}, "sites": [["Pd", "4e", 0, 0.2265, 0.25], ["P", "8f", 0.2315, 0.4235, 0.4433], ["O", "8f", 0.1053, 0.107, 0.4964], ["O", "8f", 0.1127, 0.3419, 0.5023], ["O", "8f", 0.1995, 0.4648, 0.1139]], "relaxed_in": "r²SCAN", "starting_structure": "a calculated one from the Alexandria database"}, "ground_state": {"method": "r²SCAN", "program": "our DFT code", "energy_above_hull_meV_per_atom": 29, "magnetic_order": "none"}, "notes_on_the_results": {"notes": ["Charges from +2 to 0 were calculated, in a supercell of 90 atoms whose images lie 10.5 Å apart. There, at one mean-value k-point, away from Γ, VASP relaxed four defect structures with PBEsol, and then, with r²SCAN, the best at each charge that the defect held. A relaxation stops, often at its first step in the second functional, once it is predicted to gain under 4 meV more in the first or 8 meV in the second, and that gain is counted. One that runs out of steps may have up to 50 meV left. The size correction (after Kumagai and Oba) uses a static permittivity of 3.9 to 5.5 by axis. Of two sites it is on the one that is lowest at a charge of +2, by 1.33 eV in PBEsol. Its other charges were started only there, and on another site its levels may differ.", "The band edges are HSE06's, by our DFT code, 3.9 eV apart. Aligned by the mean electrostatic potential, HSE06's valence-band top lies 1.03 eV below r²SCAN's, and its conduction-band bottom 0.78 eV above r²SCAN's, whose gap is 2.08 eV with the supercell's settings. Unless it is said below, a deep level stays put while those edges move, so its depth changes by that edge's shift.", "The defect's levels aren't settled, since at a charge of 0 the whole cell rearranged. Started from the same rearrangement, the perfect supercell falls by 0.22 eV in PBEsol, so at the search's rough settings the crystal itself isn't stable.", "These further numbers aren't settled. A state at a charge of 0 isn't counted, since the whole cell rearranged. r²SCAN has only that state, and so no level. The formation energy in mid-gap is then 1.01 eV, under the conditions of growth that favour the defect most.", "The remaining notes are on the crystal's structure and ground state.", "The crystal lies 29 meV per atom above another structure of this formula, a measured one (COD 1530535) in space group Pmna."]}, "run_times": {"this_property": ["Our DFT code, r²SCAN single point (18 atoms, 45 k-points): 13 s on 4 vCPUs (Intel Xeon).", "Our DFT code, HSE06 single point with band energies (18 atoms, 45 k-points, bands at 3 k-points): 1.9 min on 16 vCPUs (Intel Xeon).", "Our DFT code, r²SCAN single point with band energies (18 atoms, 96 k-points, bands at 4 k-points): 18 s on 4 vCPUs (Intel Xeon).", "Our DFT code, r²SCAN DFPT Γ-point phonons, permittivity and Born charges with their ground state (18 atoms, 72 k-points, further k-points of its own for the field's response): 89 s on 16 vCPUs (Intel Xeon).", "pydefect, finite-size charge corrections, 3 runs: 2 to 4 s each on 4 vCPUs (Intel Xeon), summing to 10 s.", "Its runs, timed or not, include those on the perfect crystal, and any on an element, but not those behind its hull of competing phases."]}}